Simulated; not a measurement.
{"formula": "Zr2GaGe", "space_group": "P2_1/m", "property": "Bader charges", "method": {"name": "r²SCAN, with Bader's analysis of the density", "program": "our DFT code", "known_error": "In our tests on over 100 crystals, our DFT code's and VASP's mean charges of an element differed by 0.01 e in the median, and by about 0.3 e at most, in perchlorates, where our DFT code's match a calculation with all the electrons."}, "notes": ["A Bader charge is not an oxidation state: in a salt it's usually smaller, and in an alloy it also counts how the atoms share the space.", "Our own script averages the atoms' charges, and gives any maximum of the density on a bond between two like atoms of a non-metal or metalloid to those atoms.", "Electrons between the atoms, as in an electride, count as an atom's unless the density has a maximum there."], "values": {"mean_charges_e": {"Zr": 1.34, "Ga": -1.16, "Ge": -1.53}, "mean_basin_volumes_Å3": {"Zr": 16.0, "Ga": 20.9, "Ge": 22.8}}, "structure": {"cell": {"a": 5.436, "b": 3.84, "c": 7.73, "beta": 110.17}, "sites": [["Zr", "2e", 0.2086, 0.25, 0.4271], ["Zr", "2e", 0.7168, 0.25, 0.9308], ["Ga", "2e", 0.6191, 0.25, 0.293], ["Ge", "2e", 0.1276, 0.25, 0.7924]], "relaxed_in": "r²SCAN", "starting_structure": "a calculated one from the Alexandria database"}, "ground_state": {"method": "r²SCAN", "program": "our DFT code", "energy_above_hull_meV_per_atom": 0, "magnetic_order": "none"}, "run_times": {"this_property": ["Our DFT code, r²SCAN single point with Bader charges (8 atoms, 616 k-points): 14 s on 16 vCPUs (AMD EPYC)."]}}